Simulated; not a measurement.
{"formula": "La8Bi4SbTe3", "space_group": "R-3m", "property": "surface energy and work function", "of": {"face": "(1 0 -1 1)", "terminations": ["half a plane of Bi2Te2, with 4 La at 1.91 Å beneath it as cut", "half a plane of Bi2Te2, with 4 La at 1.91 Å beneath it as cut"]}, "method": {"name": "r²SCAN+rVV10 on a slab", "program": "dft", "known_error": "In our r²SCAN tests, work functions were 0.2 eV too low on average and up to 0.7 (37 faces of 16 crystals), and five elements' mean surface energies within 21% of measurement; compounds' are untested."}, "notes": ["The surface stress is rough: in our test on one face of a metal, it went from 0.8 to 1.9 N/m with the mesh and the thickness.", "The cut leaves half of one plane on each side, and a face that ends in a whole plane can have very different values.", "The cut breaks 8.1 La–Bi (3.26 to 3.30 Å) and 8.1 La–Te (3.29 Å) bonds per nm², for the two new faces together.", "The slab's two sides end in the same planes, but their atoms may lie differently, so its energy and stress are their means, and any pair of numbers has one for each.", "The slab is bare and stoichiometric. A learned potential (PET-OMat) chose its cut and starting positions, from which r²SCAN+rVV10 relaxed it, with its middle held. A reconstruction may have been missed, and no other thickness was tried.", "The values leave out spin–orbit coupling."], "values": {"mean_surface_energy_J_per_m2": 1.25, "work_function_eV": [4.27, 4.26], "mean_tensile_surface_stress_averaged_over_directions_N_per_m": 0.1, "outer_atoms_move_out_from_slab_middle_A": [{"Te": -0.12, "Bi": -0.08}, {"Te": -0.12, "Bi": -0.15}]}, "structure": {"cell": {"a": 9.277, "c": 22.65}, "sites": [["La", "6c", 0, 0, 0.251], ["La", "18h", 0.1649, 0.8351, 0.5833], ["Bi", "3a", 0, 0, 0], ["Bi", "9e", 0.5, 0, 0], ["Sb", "3b", 0, 0, 0.5], ["Te", "9d", 0.5, 0, 0.5]], "relaxed_in": "r²SCAN+rVV10", "starting_structure": "a calculated one from the Alexandria database", "slab": {"atoms": 32, "thickness_A": 15.1, "surface_cell": {"a": 9.26, "b": 9.26, "gamma": 119.9}}}, "ground_state": {"method": "r²SCAN+rVV10", "program": "dft", "energy_above_hull_meV_per_atom": 4, "magnetic_order": "none"}, "notes_on_the_results": {"notes": ["Another cut of this face gives 1.26 J/m², as the mean of its two sides."]}, "run_times": {"this_property": ["The learned potential PET-OMat, first guess at the structure, which DFT may not use (16 atoms): 12 s on 4 vCPUs (AMD EPYC).", "The learned potential PET-OMat, screening and relaxations of candidate slabs, 3 runs (at most 112 atoms): from 24 s (1 face) to 1.8 min (13 faces) on 16 vCPUs, summing to 2.8 min.", "r²SCAN+rVV10 relaxation in a fixed cell, 4 runs (32 atoms, 16 k-points, cell with vacuum): from 1.9 min (5 steps) to 2.7 min (6 steps) on 16 vCPUs (Intel Xeon), summing to 9.2 min.", "r²SCAN+rVV10 single point, 7 runs: from 34 s (16 atoms, 324 k-points) to 2.8 min (32 atoms, 36 k-points, cell with vacuum) on 16 vCPUs (Intel Xeon), summing to 13 min.", "Together these used 6.7 vCPU-hours.", "These runs were for 4 cuts of its faces together."]}}